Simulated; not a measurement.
{"material": "amorphous Ge₂₈Sn₈Te₆₄", "nominal_atomic_percent": {"Ge": 28.0, "Sn": 8.0, "Te": 64.0}, "how_its_cells_were_made": "A learned potential (a NEP) cooled 6 melts of about 100 atoms (starting temperature 1200 K) at 0.7 to 2.1 K/ps, under 0.3 GPa, and another, PET-MAD, annealed them. VASP, in r²SCAN+rVV10 without spin, then relaxed each glass's atoms and volume at 0 K. The melts were cooled under a load, which was chosen to bring six trial glasses near their measured densities. So fast a quench leaves more disorder than a real glass has, and the composition may really crystallise or unmix.", "cells": 6, "density": {"method": "The volume that VASP's r²SCAN+rVV10 gave after the learned potential's quench.", "known_error": "It was about 4% under the measured density in 32 chalcogenide glasses and films.", "g_per_cm3": 5.57}, "thermal_conductivity": {"method": "Calculated by the harmonic theory of Allen and Feldman, in r²SCAN+rVV10 without spin, by our plane-wave PAW DFT code. That relaxed each cell's atoms again at its volume, to 0.003 eV/Å, and found its force constants by perturbation theory, at 300 eV and Γ. They were interpolated to 4×4×4 wavevectors. The long-ranged forces of the Born charges are left out in every cell, where the filled and empty levels at that k-point, which may be a defect's, lie within 0.5 eV, and the levels there are smeared by 0.05 eV. A mode's diffusivity sums its couplings to the others by the heat flux, and we gave that sum's delta function a Gaussian's standard deviation of 0.28 to 0.29 meV, which is four spacings of the lower half of the modes. The modes have Bose–Einstein statistics, and the structure is frozen at every temperature. Anharmonicity, the long free paths of sound waves, any electrons' heat and a film's interfaces are left out.", "known_error": "It usually reads low, and it failed its check on changes. For about 35 chalcogenide glasses and films at room temperature, it gave a median of about 0.75 of the measured value, and 0.6 to 1.15 for eight in ten. Most bulk selenides read about 0.7, as did Ge₂Sb₂Te₅, the best-measured film, while one laboratory's films and two Te-rich glasses mostly read high. It followed the changes among bulk Ge–Ga–Se glasses, but among like tellurides it did worse than assuming none. Other temperatures are unchecked, and many such glasses soften or crystallise below 600 K.", "numerical_tests": "In tests on about ten chalcogenide cells, another k-point moved the value at 300 K by up to 4%, and the recommended 500 eV by about 1% at most. Leaving out the Born charges' forces lowered it by 2 to 6%. VASP's force constants, with our own sum, gave 7% more in one cell. Twice the atoms moved GeSe₂'s by −1 ± 3%.", "cautions": ["Some of these results are doubtful; see the notes after them."], "at_300_k_w_per_m_k": 0.15, "its_standard_error_over_the_cells": 0.004, "by_cell_at_300_k_w_per_m_k": {"1": 0.15, "2": 0.156, "3": 0.156, "4": 0.133, "5": 0.143, "6": 0.163}, "thermal_diffusivity_at_300_k_mm2_per_s": 0.124, "by_temperature_w_per_m_k": {"100 K": 0.142, "150 K": 0.147, "200 K": 0.149, "250 K": 0.15, "300 K": 0.15, "400 K": 0.151, "500 K": 0.151, "600 K": 0.151}, "notes_on_the_results": {"cautions": ["In cells 2, 3 and 4, some interpolated modes away from Γ are imaginary, and are left out."]}}, "minimum_thermal_conductivity": {"method": "Cahill and Pohl's formula, for comparison, with the speeds of sound from Voigt's averages of VASP's r²SCAN+rVV10 elastic constants. For those a learned potential proposed how the ions follow a strain.", "known_error": "It reads high. For about 35 chalcogenides, the value at 300 K was a median 1.3 times the measured one, and 1.1 to 2.1 for eight in ten. Such cells' Young's moduli average about 14% under the measured ones, so the speeds are probably a little low.", "longitudinal_and_transverse_speeds_km_per_s": [2.38, 1.28], "at_300_k_w_per_m_k": 0.26, "at_high_temperature_w_per_m_k": 0.27}, "thermodynamics": {"method": "Our harmonic sums over the same r²SCAN+rVV10 modes of our DFT code, at constant volume.", "known_error": "They weren't checked against measurements. They leave out anharmonicity, expansion, the glass transition and the configurational entropy.", "heat_capacity_j_per_g_k": {"100 K": 0.181, "150 K": 0.202, "200 K": 0.211, "250 K": 0.215, "300 K": 0.218, "400 K": 0.22, "500 K": 0.221, "600 K": 0.222}, "vibrational_entropy_at_300_k_j_per_k_and_mole_of_atoms": 48.0, "zero_point_energy_mev_per_atom": 19.1}, "vibrations": {"method": "Our sums over the same harmonic r²SCAN+rVV10 modes and Allen–Feldman diffusivities of our DFT code, with the cells pooled. A participation ratio is 1 where all atoms share a mode's energy equally.", "known_error": "They weren't checked against measurements. In four cells of various glasses, VASP's wavenumbers agreed within about 5 cm⁻¹ (root mean square). So small a cell describes the lowest band poorly, and overstates a localised mode's participation ratio.", "columns": ["per cent of the modes", "their mean diffusivity in mm²/s", "per cent of the conductivity at 300 K", "their mean participation ratio at Γ"], "by_wavenumber_per_cm": {"0 to 20": [3.0, 0.532, 13.3, 0.38], "20 to 40": [11.4, 0.281, 26.6, 0.47], "40 to 60": [15.7, 0.197, 25.6, 0.48], "60 to 80": [15.8, 0.14, 18.2, 0.46], "80 to 100": [10.7, 0.088, 7.7, 0.33], "100 to 120": [7.8, 0.045, 2.9, 0.2], "120 to 140": [8.3, 0.04, 2.7, 0.21], "140 to 160": [6.0, 0.026, 1.3, 0.13], "160 to 180": [6.0, 0.016, 0.8, 0.1], "180 to 200": [4.6, 0.009, 0.3, 0.06], "200 to 220": [5.5, 0.009, 0.4, 0.07], "220 to 240": [4.4, 0.009, 0.3, 0.05], "240 to 260": [0.6, 0.005, 0.0, 0.04], "260 to 280": [0.1, 0.0, 0.0, 0.02]}}, "notes_on_the_results": {"remarks": ["2 of the 6 melts showed Bragg peaks at first, and ended amorphous only when cooled again, faster."]}, "run_times": ["r²SCAN+rVV10 relaxation, perturbation theory and Allen–Feldman sums in our DFT code, 6 runs (100 atoms): 2,520 to 3,403 s each on 16 vCPUs (AMD EPYC, Intel Xeon)."]}